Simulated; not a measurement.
{"formula": "CrMnIrSi", "space_group": "F-43m", "property": "Mössbauer parameters", "of": {"nucleus": "193Ir"}, "method": {"name": "r²SCAN", "program": "dft", "known_error": "In our tests its isomer shifts missed 7 measured ones by 0.12 mm/s on average, of a range of 2.5, but none was in an alloy."}, "notes": ["The parameters are for atoms at rest. They are calculated with harder PAW data than usual. Velocities are for the γ ray of 73 keV.", "The hyperfine field rests on the calculated magnetic order, leaves out its orbital and dipolar parts, which can be as large, and isn't given as a value. It has hardly been tested at this nucleus, and may be several times off.", "The isomer shift is against Ir metal, from the density at the nucleus by a straight line that is fitted to the measured shifts of 7 sites. So few sites make the known error itself unsure, and five of them are complex ions, which we calculated in salts of our own choice.", "The values leave out spin–orbit coupling.", "The remaining notes are on the crystal's structure and ground state.", "r²SCAN puts the magnetic metals Cr, Fe and Co too low in energy beside many of their compounds, so one that has been made can seem unstable, most of all where that element is among its competing phases.", "r²SCAN can give a metal moments that are too large, or that the real one lacks, and can choose the wrong order."], "structure": {"cell": {"a": 5.889}, "sites": [["Cr", "4a", 0, 0, 0], ["Mn", "4c", 0.25, 0.25, 0.25], ["Ir", "4b", 0.5, 0.5, 0.5], ["Si", "4d", 0.75, 0.75, 0.75]], "relaxed_in": "r²SCAN", "starting_structure": "a calculated one from the Open Quantum Materials Database"}, "values": {"sites": {"Ir": {"isomer_shift_mm_per_s": 0.09, "quadrupole_splitting_mm_per_s": 0, "contact_hyperfine_field_T": null}}}, "ground_state": {"method": "r²SCAN", "program": "dft", "energy_above_hull_meV_per_atom": 71, "magnetic_order": "ferrimagnetic"}, "notes_on_the_results": {"notes": ["At Ir the calculation gives a contact hyperfine field of −29.8 T, counted as positive along the crystal's net spin moment.", "By Löwdin's projections, Ir's d orbitals hold 8.12 electrons. These counts move charge from anions to cations, so they compare only between sites with like neighbours, and to about 0.03 electron."]}, "run_times": {"this_property": ["r²SCAN single point with electric field gradients (4 atoms, 27×27×27 k-mesh, spin-polarised, 800 eV cutoff): 41 s on 16 vCPUs (AMD EPYC).", "r²SCAN single point with electric field gradients (4 atoms, 20×20×20 k-mesh, spin-polarised, 800 eV cutoff): 2.1 min on 4 vCPUs (AMD EPYC).", "r²SCAN single point (4 atoms, 16×16×16 k-mesh, spin-polarised): 46 s on 4 vCPUs (AMD EPYC).", "Together these used 22 vCPU-minutes."]}}